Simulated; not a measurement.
{"formula": "Co2Ni5Cu", "space_group": "Immm", "property": "magnetocrystalline anisotropy and orbital moments", "method": {"name": "r²SCAN with spin–orbit coupling, in the projected form, by second variation, summed by tetrahedra, without the spins' canting", "program": "dft", "known_error": "On 20 ferromagnetic metals in our tests, given their measured structures and orders, it had the measured easy direction for 16 and the anisotropy constant within a factor of two for 10, but another order can reverse its sign. r²SCAN has no unique form for spins that can tilt. On 60 random magnets with small cells, in the DFT code but with smearing, older PAW data and coarser k-meshes, the spin–orbit part in its multicollinear form, which we trust less, differed from the projected form's by a median of 21%, and had the other sign for 6."}, "notes": ["The anisotropy field is 2K/M, the magnetic hardness is √(K/μ₀M²), and the bound on the energy product is for a coercivity as large as that field.", "The anisotropy is for 0 K, and includes the dipolar energy. We haven't tested the orbital moments against measurements.", "An element's sites are numbered as they come in the structure.", "The remaining notes are on the crystal's structure and ground state.", "r²SCAN puts the magnetic metals Cr, Fe and Co too low in energy beside many of their compounds, so one that has been made can seem unstable, most of all where that element is among its competing phases.", "r²SCAN can give a metal moments that are too large, or that the real one lacks, and can choose the wrong order."], "values": {"anisotropy_constant_MJ_per_m3": 0.45, "anisotropy_energy_meV_per_magnetic_atom": 0.034, "easy_axis": "b", "hard_axis": "a", "direction_is_clear_of_the_k_point_error": true, "anisotropy_field_T": 1.2, "magnetic_hardness_parameter": 0.78, "bound_on_the_energy_product_kJ_per_m3": 183, "spin_magnetisation_T": 0.96, "orbital_moments_μB": {"spins along b": {"Co": 0.081, "Ni1": 0.043, "Ni2": 0.049}, "spins along c": {"Co": 0.077, "Ni1": 0.05, "Ni2": 0.043}}}, "structure": {"cell": {"a": 2.428, "b": 7.699, "c": 9.272}, "sites": [["Co", "4i", 0, 0, 0.2549], ["Ni", "2a", 0, 0, 0], ["Ni", "8l", 0, 0.2667, 0.3708], ["Cu", "2d", 0.5, 0, 0.5]], "relaxed_in": "r²SCAN", "starting_structure": "a calculated one from the Alexandria database"}, "ground_state": {"method": "r²SCAN", "program": "dft", "energy_above_hull_meV_per_atom": 109, "magnetic_order": "ferromagnetic"}, "notes_on_the_results": {"notes": ["Spin–orbit coupling is added to the collinear state by second variation. In r²SCAN the spin moments within atomic spheres are Co 2.00, Ni1 0.76, Ni2 0.74 μB. The magnetic atoms are taken to be those of Co, Ni1 and Ni2.", "The easiest direction is b. Spins along c cost 0.0344 meV per magnetic atom more, and along a, the hardest, 0.0589. The barrier between the first two is K = 0.45 MJ/m³, to within about 0.12 from the k-points and how they are summed.", "In meV per magnetic atom, the energy along c less that along b is made of +0.0224 from spin–orbit coupling in second variation with smearing, +0.0071 from removing the smearing and +0.0049 from the dipolar fields between the atoms (without a sample's shape). Half the change in each element's spin–orbit energy is Co −0.0068, Ni +0.0363, Cu −0.0075. That splits what two elements cause together equally between them, and would add up to the first part if second order were exact.", "Orbital moments are means over a site's atoms, projected on orthogonalised (Löwdin) atomic orbitals, in second variation, and positive where parallel to the atom's spin.", "The dipolar part is summed over the spin density of the run without spin–orbit coupling. It leaves out each atom's field on itself, taking an atom to be all the points that lie nearest to it. With touching spheres as the atoms, it would be +0.0047 meV per magnetic atom, in place of +0.0049.", "In its projected form, r²SCAN sees the spin density only along the direction that is being tested, so a tilt of the spins away from that direction has no exchange field. Symmetry lets the spins cant when they lie along some of these directions. The projected form leaves out the energy of that canting, which can exceed the whole anisotropy, and reverse its sign.", "The finest k-mesh has 14,580 points. The directions' energies are summed on it by tetrahedra, which have no smearing but converge more slowly with the k-mesh. The density, the spin and orbital moments and the elements' shares have a Gaussian smearing of 0.1 eV. The PAW data and the cutoff, of 561 eV, are the defaults of the DFT code."]}, "run_times": {"this_property": ["r²SCAN single point (8 atoms, 540 k-points, spin-polarised): 22 s on 4 vCPUs (Intel Xeon).", "NumPy and SciPy, dipolar sum over the spin density: 2 s on 4 vCPUs (Intel Xeon).", "r²SCAN single point with force-theorem magnetic anisotropy, continued from the converged state, 2 runs (8 atoms, 540 k-points, spin-polarised): 3.3 min (4,320-point k-mesh for the non-self-consistent bands) and 10 min (14,580-point k-mesh for the non-self-consistent bands) on 4 vCPUs (Intel Xeon).", "Together these used 56 vCPU-minutes."]}}